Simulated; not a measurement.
{"material": "amorphous SiO₂/largely crystalline HfO₂ with an oxide layer of 50% La and 50% Zr", "family": "dipole layers between amorphous silica and largely crystalline hafnia", "design": {"dopant": "Zr", "codopant": "La", "share": 50}, "added_cations_1e14_per_cm2": {"La": 3.63, "Zr": 3.63}, "method": "Learned potentials made this structure. NEP89 quenched the two films, and PET-MAD relaxed them, and then, with every mass set to 25 u, melted the middle of the stack at 5000 K, held it at 3200 K for 4.5 ps, cooled it to 1400 K in 9 ps and then to 100 K, and relaxed it. r²SCAN at 500 eV (PAW, Γ point, dipole correction) then relaxed it for up to 12 steps, towards 0.12 eV/Å. Atoms tagged 0 stayed where the potentials put them, and those tagged 2 moved as one body. The undoped stacks' and crystalline oxides' values were calculated beforehand in the DFT code, with the same PAW files. A threshold shift is the vacuum step of a blank, which is the same stack with a layer of HfO₂, less this stack's.", "check_against_measurements": "This method missed its check: for six elements, differences between mean shifts were 0.32 V off, where 0.25 was allowed and predicting no change gives 0.44. That supports a large change's direction, and not its size. The other quantities are unchecked. No measured shift was compared for Zr.", "limits": "There is no silicon channel, gate metal or fixed charge, and the layer was put at the interface by hand. The potentials have no explicit long-range electrostatics. PET-MAD's energies favour large dipoles more than r²SCAN's do, so it probably exaggerates differences between layers. The slab's free faces can set its gap. The melt's height is fixed by an assumed volume for each oxide, which the added thickness mostly repeats.", "note": "This is one small glass. Its step scatters from glass to glass by 0.6 to 1.2 V, depending on the layer, so only the mean of many is a prediction. A state's shares are as the DFT code divides it among the atoms, and another division would give other shares.", "zero_of_the_shifts": "The blank only adds HfO₂ to HfO₂, which should shift nothing, yet its vacuum step lies 0.26 ± 0.05 V from that of the stack with no layer, for an unknown cause. So the zero of these shifts is unsure by about that much, and those from the blank were mostly more negative than the measured ones.", "threshold_shift_of_all_cells_V": {"mean": -0.437, "standard_error": 0.067, "cells": 128, "mean_from_the_stack_with_no_layer": -0.173}, "r2SCAN": {"vacuum_step_hafnia_less_silica_eV": -0.503, "slab_gap_eV": 4.305, "highest_filled_state_shares": {"O": 0.96, "Si": 0.0, "Hf": 0.04, "Zr": 0.0, "La": 0.0}, "lowest_empty_state_shares": {"O": 0.38, "Si": 0.0, "Hf": 0.31, "Zr": 0.28, "La": 0.03}, "threshold_shift_V": -0.381, "largest_force_left_eV_per_angstrom": 0.081, "dopants": {"La": {"effective_coordination_number": 4.57, "oxygen_bond_angstrom": 2.374, "share_of_its_oxygens_on_Si": 0.41, "share_of_its_oxygens_on_Hf": 0.35}, "Zr": {"effective_coordination_number": 5.28, "oxygen_bond_angstrom": 2.079, "share_of_its_oxygens_on_Si": 0.25, "share_of_its_oxygens_on_Hf": 0.55}}, "Si_O_Si_bridges": 44, "oxygens_on_one_Si": 8, "O_O_bonds": 0}, "structure_from_the_learned_potentials": {"cell_angstrom": [10.5, 10.5, 29.0], "elements": "O Si O O O O Si O O O Si O O Si O O Si Si Si O O Si O O O Si Si O Si O O O Si O O Si Si O O Si O Si O Si O O O O Si Si O O Si O O Si O O Si O O O O O O O Si O O O Si O O O Hf O O O O O Hf O O Hf O O Hf O O O Hf O O O Hf O O O Hf O Hf O O O O O O O O O O O Hf O O Hf Hf Hf O O Hf O O Hf Hf Hf Hf Hf Hf Hf O O O Hf Hf Hf O O O O O O Hf O O O Zr O O O O La O La O La Zr Zr O O Zr La O O O O", "tags": "0100100010110011011101001011001101001001100010000001001000010111011011111122122211121122122121122121112221121222221121222221212221111111211112121111111111111111111111", "positions_angstrom": [[7.891, 5.193, 6.358], [9.248, 2.155, 10.584], [6.822, 0.282, 8.088], [1.609, 0.13, 8.039], [2.213, 1.341, 10.136], [0.536, 1.276, 5.917], [8.693, 3.921, 7.022], [8.406, 7.182, 8.059], [4.338, 7.909, 15.343], [0.491, 7.145, 7.952], [8.897, 4.976, 10.017], [7.855, 1.768, 9.888], [2.058, 3.404, 5.408], [9.74, 7.282, 8.998], [10.152, 5.945, 9.876], [6.771, 8.613, 9.988], [4.563, 2.6, 8.297], [2.586, 8.115, 11.451], [3.905, 3.954, 10.839], [9.144, 3.758, 11.08], [5.439, 8.671, 7.791], [10.041, 7.816, 11.855], [3.94, 5.146, 5.27], [1.858, 6.798, 5.679], [3.331, 4.967, 9.718], [4.308, 0.776, 5.968], [5.765, 5.499, 12.7], [1.145, 7.54, 11.796], [6.03, 9.64, 8.942], [7.02, 7.79, 5.885], [0.631, 9.238, 16.626], [2.504, 9.656, 11.082], [7.302, 1.797, 8.354], [9.623, 8.295, 10.281], [4.41, 7.724, 5.524], [0.564, 7.515, 6.355], [6.487, 7.042, 10.394], [9.622, 7.086, 5.728], [4.414, 2.258, 5.219], [3.515, 0.388, 10.708], [9.691, 9.004, 12.914], [1.221, 1.483, 8.841], [6.127, 2.892, 8.394], [3.434, 6.524, 6.005], [5.28, 4.472, 11.532], [3.928, 3.719, 7.342], [5.436, 10.142, 5.611], [4.317, 1.161, 7.56], [8.194, 6.815, 6.479], [3.628, 3.622, 5.753], [8.135, 2.38, 7.07], [2.82, 3.779, 11.957], [0.884, 2.815, 6.337], [3.536, 6.479, 7.615], [10.256, 1.782, 9.379], [1.424, 10.497, 6.417], [8.848, 4.271, 8.583], [2.868, 0.084, 5.68], [5.616, 8.594, 6.174], [9.814, 1.454, 11.887], [0.703, 9.109, 6.098], [7.682, 5.94, 10.394], [3.95, 0.917, 12.165], [4.796, 10.338, 9.823], [10.112, 3.799, 6.249], [4.204, 2.64, 9.876], [3.876, 6.353, 9.164], [1.507, 2.741, 7.854], [5.477, 6.429, 9.306], [9.458, 6.496, 12.631], [3.583, 7.025, 14.169], [3.263, 7.472, 10.148], [4.537, 5.768, 13.794], [6.325, 3.274, 19.696], [9.912, 0.568, 22.251], [8.165, 9.952, 21.964], [8.468, 8.87, 18.573], [6.413, 9.63, 23.776], [8.163, 7.228, 21.772], [8.16, 1.978, 21.765], [8.577, 2.15, 16.211], [3.382, 8.295, 18.432], [8.529, 2.577, 14.25], [4.662, 8.482, 23.353], [2.948, 3.136, 19.047], [6.384, 5.912, 20.055], [1.161, 8.484, 23.357], [1.161, 4.705, 21.967], [8.962, 0.239, 15.581], [4.661, 9.952, 21.962], [8.161, 3.229, 23.351], [6.183, 9.335, 16.762], [8.162, 4.703, 21.965], [2.172, 6.828, 14.948], [2.485, 8.296, 16.692], [2.913, 1.937, 23.72], [2.916, 7.188, 23.729], [7.555, 6.375, 17.714], [6.412, 5.817, 22.256], [3.025, 10.305, 16.116], [8.318, 2.346, 19.618], [9.794, 6.238, 19.993], [4.66, 4.704, 21.965], [6.408, 7.189, 23.724], [6.411, 1.937, 23.718], [5.612, 1.332, 15.102], [8.277, 0.948, 18.076], [4.658, 7.229, 21.769], [2.547, 2.37, 15.493], [4.66, 1.978, 21.765], [9.908, 1.936, 23.724], [1.161, 9.953, 21.964], [2.911, 0.568, 22.25], [1.158, 7.231, 21.774], [2.906, 6.097, 20.136], [4.545, 2.058, 19.679], [8.163, 8.481, 23.355], [1.138, 6.893, 19.487], [2.91, 9.63, 23.777], [1.158, 1.98, 21.767], [4.66, 3.229, 23.35], [9.913, 9.628, 23.78], [9.909, 7.186, 23.733], [6.334, 4.587, 18.178], [9.911, 5.819, 22.258], [1.305, 2.164, 19.654], [1.16, 3.231, 23.353], [6.414, 0.566, 22.249], [2.91, 5.819, 22.257], [7.986, 7.159, 19.554], [6.176, 8.44, 19.533], [2.932, 0.874, 20.216], [6.479, 0.777, 20.173], [4.31, 1.778, 16.386], [10.142, 10.024, 18.516], [6.664, 10.126, 18.525], [6.411, 4.377, 23.778], [10.456, 2.563, 16.329], [4.972, 0.868, 18.101], [9.856, 0.723, 20.137], [10.076, 3.24, 19.59], [9.911, 4.376, 23.781], [4.577, 7.133, 19.539], [2.91, 4.377, 23.78], [3.472, 7.986, 12.842], [1.026, 0.964, 18.073], [1.201, 0.787, 15.948], [0.664, 0.504, 14.09], [9.597, 5.449, 15.27], [1.336, 6.672, 17.507], [7.247, 10.457, 12.948], [9.543, 7.763, 15.048], [4.998, 6.2, 17.777], [1.703, 2.088, 12.738], [5.094, 3.474, 17.096], [5.303, 10.093, 13.747], [6.176, 7.457, 16.43], [9.003, 0.479, 13.538], [5.95, 6.97, 11.929], [0.53, 3.884, 13.718], [9.123, 4.585, 13.559], [1.209, 4.514, 15.83], [7.962, 3.482, 17.68], [0.71, 8.763, 19.465], [7.371, 7.576, 14.937], [7.092, 4.962, 13.377]]}, "structure_after_r2SCAN": {"cell_angstrom": [10.5, 10.5, 29.0], "elements": "O Si O O O O Si O O O Si O O Si O O Si Si Si O O Si O O O Si Si O Si O O O Si O O Si Si O O Si O Si O Si O O O O Si Si O O Si O O Si O O Si O O O O O O O Si O O O Si O O O Hf O O O O O Hf O O Hf O O Hf O O O Hf O O O Hf O O O Hf O Hf O O O O O O O O O O O Hf O O Hf Hf Hf O O Hf O O Hf Hf Hf Hf Hf Hf Hf O O O Hf Hf Hf O O O O O O Hf O O O Zr O O O O La O La O La Zr Zr O O Zr La O O O O", "tags": "0100100010110011011101001011001101001001100010000001001000010111011011111122122211121122122121122121112221121222221121222221212221111111211112121111111111111111111111", "positions_angstrom": [[7.891, 5.193, 6.358], [9.242, 2.15, 10.544], [6.822, 0.282, 8.088], [1.609, 0.13, 8.039], [2.202, 1.323, 10.139], [0.536, 1.276, 5.917], [8.693, 3.921, 7.022], [8.406, 7.182, 8.059], [4.034, 7.778, 15.32], [0.491, 7.145, 7.952], [8.883, 4.982, 10.012], [7.839, 1.76, 9.885], [2.058, 3.404, 5.408], [9.74, 7.282, 8.998], [10.146, 5.934, 9.865], [6.758, 8.598, 9.984], [4.563, 2.6, 8.297], [2.506, 8.066, 11.404], [3.849, 3.935, 10.816], [9.121, 3.744, 11.057], [5.439, 8.671, 7.791], [9.984, 7.717, 11.835], [3.94, 5.146, 5.27], [1.858, 6.798, 5.679], [3.282, 4.941, 9.685], [4.308, 0.776, 5.968], [5.686, 5.472, 12.676], [1.083, 7.45, 11.742], [6.03, 9.64, 8.942], [7.02, 7.79, 5.885], [0.27, 9.007, 16.431], [2.414, 9.599, 11.0], [7.302, 1.797, 8.354], [9.587, 8.278, 10.278], [4.41, 7.724, 5.524], [0.564, 7.515, 6.355], [6.459, 7.028, 10.391], [9.622, 7.086, 5.728], [4.414, 2.258, 5.219], [3.472, 0.311, 10.696], [9.608, 8.872, 12.908], [1.221, 1.483, 8.841], [6.127, 2.892, 8.394], [3.434, 6.524, 6.005], [5.226, 4.472, 11.48], [3.928, 3.719, 7.342], [5.436, 10.142, 5.611], [4.317, 1.161, 7.56], [8.194, 6.815, 6.479], [3.628, 3.622, 5.753], [8.135, 2.38, 7.07], [2.766, 3.763, 11.934], [0.884, 2.815, 6.337], [3.536, 6.479, 7.615], [10.239, 1.787, 9.333], [1.424, 10.497, 6.417], [8.848, 4.271, 8.583], [2.868, 0.084, 5.68], [5.616, 8.594, 6.174], [9.774, 1.411, 11.828], [0.703, 9.109, 6.098], [7.657, 5.931, 10.375], [3.909, 0.778, 12.167], [4.766, 10.304, 9.802], [10.112, 3.799, 6.249], [4.187, 2.628, 9.865], [3.859, 6.323, 9.16], [1.507, 2.741, 7.854], [5.459, 6.406, 9.302], [9.367, 6.385, 12.559], [3.388, 6.899, 14.093], [3.242, 7.44, 10.131], [4.42, 5.702, 13.732], [5.883, 3.081, 19.621], [9.436, 0.344, 22.052], [7.689, 9.728, 21.765], [8.021, 8.611, 18.279], [5.937, 9.406, 23.577], [7.687, 7.004, 21.573], [7.684, 1.755, 21.566], [8.302, 2.056, 16.1], [2.965, 8.117, 18.276], [8.346, 2.441, 14.126], [4.186, 8.259, 23.154], [2.352, 3.03, 19.006], [5.918, 5.716, 19.871], [0.685, 8.26, 23.158], [0.685, 4.482, 21.768], [8.968, 0.193, 15.512], [4.185, 9.729, 21.762], [7.685, 3.006, 23.152], [5.835, 9.332, 16.448], [7.686, 4.48, 21.765], [1.95, 6.622, 14.786], [2.118, 8.117, 16.53], [2.437, 1.713, 23.521], [2.44, 6.964, 23.53], [7.138, 6.089, 17.578], [5.936, 5.593, 22.056], [2.642, 10.143, 16.024], [7.799, 2.098, 19.469], [9.336, 6.01, 19.791], [4.183, 4.481, 21.766], [5.932, 6.965, 23.525], [5.935, 1.714, 23.519], [5.287, 1.229, 15.029], [7.833, 0.758, 17.843], [4.182, 7.006, 21.57], [2.206, 2.192, 15.368], [4.183, 1.755, 21.565], [9.432, 1.712, 23.524], [0.685, 9.73, 21.765], [2.435, 0.344, 22.05], [0.682, 7.008, 21.575], [2.434, 5.892, 19.94], [4.01, 1.945, 19.455], [7.687, 8.258, 23.156], [0.668, 6.685, 19.31], [2.434, 9.406, 23.578], [0.682, 1.757, 21.568], [4.184, 3.006, 23.151], [9.437, 9.405, 23.581], [9.433, 6.963, 23.534], [5.855, 4.356, 18.078], [9.435, 5.596, 22.059], [0.779, 1.952, 19.5], [0.684, 3.008, 23.154], [5.937, 0.342, 22.05], [2.434, 5.596, 22.058], [7.553, 6.943, 19.351], [5.717, 8.175, 19.087], [2.462, 0.699, 20.013], [6.103, 0.554, 19.979], [3.891, 1.456, 16.268], [9.672, 9.809, 18.298], [6.211, 9.977, 18.298], [5.935, 4.154, 23.579], [10.157, 2.516, 16.294], [4.462, 0.574, 18.022], [9.36, 0.459, 19.939], [9.541, 3.005, 19.45], [9.435, 4.153, 23.581], [4.102, 6.896, 19.349], [2.434, 4.154, 23.581], [3.364, 7.926, 12.808], [0.569, 0.732, 17.919], [0.781, 0.628, 15.833], [0.548, 0.377, 13.909], [9.383, 5.299, 15.172], [0.96, 6.455, 17.328], [7.215, 10.229, 12.981], [9.174, 7.577, 14.939], [4.54, 5.958, 17.583], [1.744, 2.015, 12.77], [4.463, 3.098, 17.333], [5.279, 9.837, 13.801], [5.824, 7.366, 16.455], [8.96, 0.403, 13.427], [5.91, 6.951, 11.924], [0.393, 3.752, 13.638], [9.007, 4.416, 13.452], [1.014, 4.407, 15.794], [7.438, 3.274, 17.49], [0.23, 8.542, 19.253], [6.943, 7.424, 14.904], [6.988, 4.887, 13.354]]}, "run_times": ["melt and quench of 2 cells with the learned potential PET-MAD, 64 runs (166 atoms): 2,901 to 5,282 s each on 4 vCPUs (AMD EPYC, Intel Xeon).", "r²SCAN relaxation, 128 runs (166 atoms): 140 to 1,942 s each on 16 vCPUs (AMD EPYC, Intel Xeon).", "HSE06 single point, 4 runs (166 atoms): 425 to 568 s each on 16 vCPUs (AMD EPYC)."]}